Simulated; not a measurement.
{"step": "Ir(CH2CHCH2)(CO)3* + O* → Ir(CH2CHCH)(CO)3* + OH*", "covered_by": "O*, 14 in the cell, or 7.7 a nm²", "face": "Ir(211)", "about": "Part of a network of reactions for the thermal atomic layer deposition of Ir on itself. The slab was cut from the crystal at rev-vdW-DF2's lattice (a = 3.859 Å), and is 8.5 Å thick, with its lowest 50% of atoms held. It has (111) terraces three atoms wide, between (100) steps. In rev-vdW-DF2's tests of this slab with Cl, CO and an adatom, a finer k-mesh than the energies' moved an energy of adsorption by up to 0.008 eV (0.4%), a wider cell (where the site was the same) by 0.009 eV (0.5%), and more held layers by 0.02 eV (1.2%), where the percentages are of those energies' mean size.", "method": "Plane-wave PAW DFT in our DFT code. rev-vdW-DF2 made the structures and vibrations, from starts that learned potentials proposed, and r²SCAN+rVV10, optB88-vdW and RPBE are single points on those structures. optB88-vdW is close kin to rev-vdW-DF2, so their agreement shows little. RPBE has no dispersion, so it binds large fragments too weakly, to the slab and to each other. A star marks what is adsorbed. Energies are electronic, with no zero-point energy unless they say so. PET-MAD ran with D3 dispersion. The slab is Ir120, with its lowest 60 atoms held, in a cell of 1.82 nm² by 25 Å, with a dipole correction. Its k-mesh is 2×2 shifted for structures and 2×2 shifted for energies, which are extrapolated from a Gaussian smearing of 0.2 eV. Each energy had a search for lower electronic states. rev-vdW-DF2's also tested for a magnet, and the other methods have spin only where it found one. In a bond or a structure the slab's atoms are marked (s) and the layer's (l), and z is from the slab's highest atom under the layer alone. Atoms count as bonded within 1.22 times the sum of their covalent radii plus 0.1 Å, and hollows of different stacking aren't told apart. Wavenumbers are with the slab held still, so by the reduced mass the stretch of a bond to one of its atoms is too low, by up to about half where that atom is much the lighter. The layer is held still too, so the stretch of a heavy atom's bond to one of its light atoms can be several times too low. The layer's copies are spectators, and whatever the equation names is added to them. Every structure has that same count, which stay whole on the slab but are arranged anew, and its energy is taken against the layer alone, as its own search arranged it, which needn't be the lowest way. What is added can squeeze the spectators into the rest of a small cell, which can cost more than on a wide face at this coverage. Only a metal atom that is added, bare or in a complex, may bond to spectators, and not if one of its ligands is their like. Any other bond to one counts as another species, and so as another step. Whether such a layer would form, or last at a process's temperature, isn't tested here. Each reactant and product is at its lowest found, in a cell of its own with the whole layer. But Ir(CH2CHCH2)(CO)3* was sought by landing the free molecule, so a lower form may lie behind a barrier. A path may pass through such a form, and the values still count from the given one.", "the_layer_alone_in_rev-vdW-DF2": {"copies_by_their_bonds": {"O to 2 Ir": 10, "O to 3 Ir": 4}}, "search": "The learned potential PET-MAD began 18 scans and 40 guesses with the bonds half made, tried tops in 112 further arrangements of the spectators, and refined the lowest. A further search put DFT's top on the clean face among the spectators. DFT tried only the lowest few paths, and a lower one may exist. Moves between sites, of the spectators too, are taken to be faster than the step.", "known_errors": ["Against 15 barriers of small molecules on Ru, Rh, Ir and NiAl, derived from measurements (three are those of functionals that match molecular beams, one of them RPBE), the mean absolute error was 0.41 eV (46% of the mean size) in rev-vdW-DF2, 0.50 (55%) in r²SCAN+rVV10, 0.35 (39%) in optB88-vdW and 0.16 (18%) in RPBE. On average rev-vdW-DF2 put the 7 from the gas 0.56 eV (77%) too low, the 5 splittings on the surface 0.29 eV (31%) too low and the 3 recombinations 0.28 eV (22%) too high. In rev-vdW-DF2, 29 differences between them of over 0.2 eV (0.87 on average) were 58% off, and 86% had the right sign. So rev-vdW-DF2 missed our pass mark (0.2 eV and 25%, with differences under 50% off and 85% right in sign). RPBE met it. Trends between faces are barely tested. No measured case had a halogen, a precursor or a large ligand, or was on Mo or a silicide.", "In all 26 whole reactions that were checked against tabulated enthalpies (of metal halides, carbonyls and RuO₄), all four methods put the way from the gaseous precursor to the film too far uphill, by a mean 1.6 to 1.9 eV a molecule (47% to 57% of the mean size). Their spread doesn't show this error, and how it's shared among the steps is unknown.", "That check is of clean faces. Among spectators only two values were checked, water's binding among O on Ru and CO's barrier to burning among O on Rh (with 0.44 of a layer, against the measured 0.5), and the mean absolute error was 0.18 eV (20% of the mean size) in rev-vdW-DF2, 0.33 (37%) in r²SCAN+rVV10, 0.18 (21%) in optB88-vdW and 0.27 (30%) in RPBE. These are too few for a pass.", "A lower arrangement may exist. A fragment that is no step's reactant has seldom had such a start.", "Of 161 random states and tops on covered faces, a search twice as long from another seed found one lower by over 0.1 eV for 29 (18%), by 1.12 eV at most, and only a higher one for 25. It found one for 1 of the 2 that had none.", "In 14 random cases with no spin in the narrower cells, VASP's r²SCAN+rVV10 gave the saddles' heights over their two ends within 0.008 eV of this program's on average (1.0% of their mean size), and 0.04 eV at worst."], "outcome": "On the lowest proposed path DFT couldn't converge this step's saddle, so the barrier is only an estimate, which may be too high or too low. The top is no stationary point: DFT relaxed it with its reacting coordinates held where PET-MAD's path was highest, and with springs on any other bond within the adsorbate that was about to part. ", "in_rev-vdW-DF2": {"apart": {"Ir(CH2CHCH2)(CO)3*": "Ir to 4 Ir; C to 1 Ir (×4)", "O*": "O to 3 Ir"}, "at_the_top": {"bonds_to_the_slab_Å": {"Ir1–Ir(s)": [2.77, 2.8, 2.96, 2.99], "C2–Ir(s)": [2.13], "C10–Ir(s)": [1.99], "C14–Ir(s)": [2.02], "O16–Ir(s)": [1.97, 1.97]}, "own_bonds_Å": {"C2–C5": 1.45, "Ir1–C7": 2.11, "C5–C7": 1.43, "C7–H9": 1.32, "Ir1–C10": 2.11, "C10–O11": 1.18, "Ir1–C12": 1.88, "C12–O13": 1.15, "Ir1–C14": 2.1, "C14–O15": 1.18, "H9–O16": 1.23}, "bader_charge_e": -0.56, "bader_charges_e": {"Ir1": 0.48, "C2": -0.11, "C5": -0.07, "C7": -0.28, "C10": 0.84, "O11": -1.05, "C12": 1.04, "O13": -1.06, "C14": 0.84, "O15": -1.05, "O16": -0.84}, "work_function_eV": {"the_layer_alone": 6.82, "with_it": 6.28}, "wavenumbers_cm-1": "1191i 31 57 66 79 101 106 115 137 188 222 249 257 342 354 366 390 404 423 427 446 455 472 495 516 543 553 609 698 747 811 880 949 996 1044 1114 1154 1207 1362 1381 1419 1814 1820 2042 2983 2994 2996 3065", "to_the_nearest_spectators_Å": ["O16–O(l) 2.55", "O16–O(l) 2.88", "O15–O(l) 2.90"]}}, "notes": ["Some of the clean face's values are from a cell of another width.", "The clean face's top is no saddle.", "The two faces' tops are bound in unlike ways, so their difference includes a change of path."], "doubts": ["Some of these results are doubtful; see the notes after them."], "notes_on_the_results": {"doubts": ["In rev-vdW-DF2 1 of 6 starts of Ir(CH2CHCH2)(CO)3* didn't stay as they were. The lowest of those became Ir(CH2CHCH2)(CO)2* + CO*, 1.41 eV below the given state, which may be short-lived.", "On PET-MAD 10 of 56 starts of Ir(CH2CHCH2)(CO)3* broke up, so it may split where it reaches the slab, as most of those starts put it in a ready hole in the layer. Its state is only the lowest that stayed whole.", "In rev-vdW-DF2 2 of 6 starts of Ir(CH2CHCH2)(CO)3* on the clean face didn't stay as they were. The lowest of those became Ir(CH2CHCH2)(CO)* + 2 CO*, 1.50 eV below the given state, which may be short-lived.", "On PET-MAD 45 of 112 starts of Ir(CH2CHCH2)(CO)3* on the clean face broke up, so it may split as it lands. Its state is only the lowest that stayed whole."]}, "run_times": ["a search for a fragment's layers with the learned potential PET-MAD (158 atoms): 4,424 s on 16 vCPUs (AMD EPYC).", "anneals by molecular dynamics, and relaxations with a learned potential, and not DFT (134 atoms): 85 s on one shared H100.", "relaxations with a learned potential, and not DFT (134 atoms): 1 s on one shared H100.", "rev-vdW-DF2 relaxation of a slab in our DFT code, 4 runs (134 atoms): 183 to 268 s each on 16 vCPUs (AMD EPYC, Intel Xeon).", "rev-vdW-DF2 single point on a slab in our DFT code, with a search for lower electronic states, 3 runs (134 to 150 atoms): 117 to 852 s each on 16 vCPUs (AMD EPYC, Intel Xeon).", "a search for a fragment's poses with the learned potential PET-MAD (135 atoms): 3,996 s on 16 vCPUs (Intel Xeon).", "a search for a step's saddles with the learned potential PET-MAD, 3 runs (136 to 150 atoms): 1,246 to 4,058 s each on 16 vCPUs (AMD EPYC, Intel Xeon).", "a search for a fragment's poses among spectators with the learned potential PET-MAD (149 atoms): 1,717 s on 16 vCPUs (Intel Xeon).", "rev-vdW-DF2 search for a saddle and its ends in our DFT code, with the learned potential PET-MAD choosing the steps, 3 runs (150 atoms): 3,245 to 10,521 s each on 16 vCPUs (AMD EPYC, Intel Xeon).", "r²SCAN+rVV10 single point on a slab in our DFT code, with a search for lower electronic states, 2 runs (134 to 150 atoms): 487 to 521 s each on 16 vCPUs (Intel Xeon).", "optB88-vdW single point on a slab in our DFT code, with a search for lower electronic states, 2 runs (134 to 150 atoms): 153 to 192 s each on 16 vCPUs (Intel Xeon).", "RPBE single point on a slab in our DFT code, with a search for lower electronic states, 2 runs (134 to 150 atoms): 123 to 170 s each on 16 vCPUs (Intel Xeon).", "rev-vdW-DF2 force constants of an adsorbate by finite differences in our DFT code, 3 runs (150 atoms): 1,285 to 2,635 s each on 16 vCPUs (AMD EPYC, Intel Xeon)."]}